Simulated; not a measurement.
{"formula": "Sc3NiB7", "space_group": "Cmcm", "property": "plasma frequency and Fermi velocity", "method": {"name": "r²SCAN", "program": "The DFT code and BoltzTraP2 26.3.1", "known_error": "In our tests on 28 metals, its plasma frequencies missed the measured ones by 13% in the median and were mostly too high, most of all in the magnets Fe and FeSn, at 1.7 and 2.6 times the measured."}, "notes": ["BoltzTraP2 interpolated the bands from 1194 irreducible k-points. The sums over the Fermi surface are at 300 K, without spin–orbit coupling. The plasma frequency is Drude's, unscreened. All electrons are taken to have one mean free path λ, which isn't calculated. Correlations that make electrons heavier are left out."], "values": {"plasma_frequency_eV": 2.92, "rms_fermi_velocity_1e5_m_per_s": 3.32, "resistivity_times_mean_free_path_1e-16_ohm_m2": 20.1, "lowest_plasma_frequency_eV": 1.93, "highest_plasma_frequency_eV": 4.21, "resistivity_times_mean_free_path_along_best_axis_1e-16_ohm_m2": 10.1, "resistivity_times_mean_free_path_along_worst_axis_1e-16_ohm_m2": 40.3}, "structure": {"cell": {"a": 3.226, "b": 14.851, "c": 8.986}, "sites": [["Sc", "4c", 0, 0.2473, 0.25], ["Sc", "8f", 0, 0.1065, 0.557], ["Ni", "4c", 0, 0.0531, 0.25], ["B", "4c", 0, 0.4475, 0.25], ["B", "8f", 0, 0.2721, 0.5327], ["B", "8f", 0, 0.3682, 0.651], ["B", "8f", 0, 0.4827, 0.5937]], "relaxed_in": "r²SCAN", "starting_structure": "a calculated one from the Alexandria database"}, "ground_state": {"method": "r²SCAN", "program": "dft", "energy_above_hull_meV_per_atom": 62, "magnetic_order": "none"}, "notes_on_the_results": {"notes": ["The plasma frequency is 4.21 eV along a, 2.05 along b and 1.93 along c, with a root mean square of 2.92. On their own k-mesh, these sums have 0.29 states per eV and atom at the Fermi level.", "The resistivity times λ is 10.1 × 10⁻¹⁶ Ω m² along a, 40.1 along b and 40.3 along c, with a harmonic mean of 20.1."]}, "run_times": {"this_property": ["r²SCAN single point with band energies, 7 runs (22 atoms, 240 k-points): from 11 s (bands at 192 k-points) to 44 s (bands at 1,194 k-points) on 16 vCPUs (AMD EPYC), summing to 2.7 min.", "BoltzTraP2, band interpolation and Boltzmann transport, 4 runs (22 atoms, 8 bands): from 2 s (192 irreducible k-points) to 8 s (1,194 irreducible k-points) on 4 vCPUs (AMD EPYC), summing to 16 s.", "Together these used 45 vCPU-minutes."]}}